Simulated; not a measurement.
{"formula": "NaPSe4", "space_group": "Ama2", "property": "band gap", "method": {"name": "HSE06, without phonons or spin–orbit coupling, but for the values that name the coupling", "program": "dft", "known_error": "In our tests on 27 semiconductors to which it gave under 1 eV, HSE06 missed the measured gap by 0.2 eV on average."}, "notes": ["HSE06's band edges were sought on its k-mesh, at points where the ground state's bands lie at or near their edges, and where its own levels pointed to a narrower gap. So a place that symmetry doesn't fix is usually taken from those bands, and is only rough.", "Coordinates of k are in the reciprocal axes of the conventional cell."], "structure": {"cell": {"a": 8.491, "b": 11.039, "c": 6.908}, "sites": [["Na", "4a", 0, 0, 0], ["P", "4b", 0.25, 0.0715, 0.4682], ["Se", "4b", 0.25, 0.0959, 0.7784], ["Se", "4b", 0.25, 0.3697, 0.8811], ["Se", "8c", 0.0591, 0.1722, 0.3173]], "relaxed_in": "r²SCAN+rVV10", "starting_structure": "a calculated one from the Alexandria database"}, "values": {"band_gap_eV": 0.8, "gap_type": "indirect", "valence_top_at": "near k = (0.47, 0.02, 0)", "conduction_bottom_at": "near k = (0.48, 0.96, 0.02)", "least_direct_gap_eV": 0.86, "least_direct_gap_at": "near k = (0.47, 0.02, 0)", "band_gap_with_spin_orbit_eV": 0.78}, "ground_state": {"method": "r²SCAN+rVV10", "program": "dft", "energy_above_hull_meV_per_atom": 105, "band_gap_eV": 0.5, "magnetic_order": "none"}, "notes_on_the_results": {"notes": ["The gap with spin–orbit coupling is HSE06's, less the 0.02 eV that the coupling takes from the gap in r²SCAN on this structure."]}, "run_times": {"this_property": ["HSE06 single point with band energies (12 atoms, 48 k-points, bands at 7 k-points): 62 s on 16 vCPUs (Intel Xeon).", "r²SCAN single point, 2 runs (12 atoms): 12 s (36 k-points) and 31 s (144 k-points) on 4 vCPUs (Intel Xeon).", "r²SCAN single point with band energies, 6 runs (12 atoms, 72 k-points): from 8 s (bands at 72 k-points) to 28 s (bands at 76 k-points) on 16 vCPUs, summing to 1.8 min.", "r²SCAN+SOC single point with band energies (12 atoms, 48 k-points, with a search for the band edges over many further k-points): 1.7 min on 16 vCPUs (Intel Xeon).", "Together these used 75 vCPU-minutes.", "Of these, the runs added for a study of the band edges with spin–orbit coupling (methods run: r²SCAN, r²SCAN+SOC) used 59 vCPU-minutes.", "A calculation may also rest on runs that weren't added for it."]}}